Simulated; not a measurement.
{"formula": "PaFeCoH6", "space_group": "P-6m2", "property": "magnetic ground state among collinear orders", "method": {"name": "r²SCAN", "program": "dft", "known_error": "On compounds of Ce, Yb and the actinides in our tests, it told rightly whether a magnet has a net moment or is an antiferromagnet in 29 of 41, and gave moments to 30 of 43 that have no magnetic order. Its competing phases and elements may have used any of our builds. Put on one zero, their energies agreed within 0.13 meV per atom in nine of ten, but about one magnetic run in fifty ended in another state."}, "notes": ["The moments are spins alone, and a site's is that within a sphere whose radius is about 0.4 of its atom's shortest bond.", "The values with spin–orbit coupling rest on a further run, with no atom moved and the spins started along c. All the others leave it out.", "Moments that are too large can reverse the polarisation's sign, as they do in iron.", "Few compounds of Pa have been made, so a missing competing phase is likelier than usual.", "A partly filled 5f shell has several states in r²SCAN, and a calculation can end in one that is up to 0.1 eV per atom above the lowest, with another gap and another ranking of the magnetic orders. In our tests, r²SCAN's volumes for metals with moments on uranium, plutonium or americium ran from 6% too small to 15% too large.", "In our tests r²SCAN made most magnetic metals' net moments too large, a few by over half. A weak moment can be several times too large, and even a large one may not be real.", "DFT can miss strong correlation in the 5f bands of protactinium, so the real states at the Fermi level may be quite different."], "caution": "Some of these results are doubtful; see the notes after them.", "values": {"magnetic_order": "ferrimagnetic", "kind_of_order_is_decided_in_this_method": false, "net_moment_μB_per_formula_unit": 1.29, "magnetisation_T": 0.22, "site_moments_μB": {"Pa": -0.59, "Fe": 1.71, "Co": 0.33}, "spin_polarisation_at_fermi_level_percent": -69, "with_spin_orbit": {"sizes_of_spin_moments_μB": {"Pa": 0.5, "Fe": 1.69, "Co": 0.34}, "net_spin_moment_μB_per_formula_unit": 1.41}, "without_it_on_the_same_k_points": {"sizes_of_spin_moments_μB": {"Pa": 0.58, "Fe": 1.72, "Co": 0.33}, "net_spin_moment_μB_per_formula_unit": 1.31}, "list_of_orders": [{"order": "parallel spins on Fe with Pa opposed", "energy_meV_per_magnetic_atom": 0}, {"order": "spins opposed in all of the Fe–Fe pairs at 4.15 Å (0.1 μB on Co)", "energy_meV_per_magnetic_atom": 4.2}, {"order": "spins opposed in 1/3 of the Co–Fe pairs at 2.50 Å, all of the Fe–Fe pairs at 4.15 Å and all of the Co–Fe pairs at 4.99 Å (0.6 μB on Co)", "energy_meV_per_magnetic_atom": 25}]}, "structure": {"cell": {"a": 4.325, "c": 4.153}, "sites": [["Pa", "1a", 0, 0, 0], ["Fe", "1d", "1/3", "2/3", 0.5], ["Co", "1f", "2/3", "1/3", 0.5], ["H", "6n", 0.5024, 0.4976, 0.2414]], "relaxed_in": "r²SCAN", "starting_structure": "a calculated one from the Alexandria database"}, "ground_state": {"method": "r²SCAN", "program": "dft", "energy_above_hull_meV_per_atom": 73}, "notes_on_the_results": {"notes": ["By their coarse meshes of k-points, the list's energies can be several meV off.", "The polarisation is averaged over about 0.1 eV, and is negative since it favours the minority spin.", "The moments on protactinium are the spins alone, without the orbital moment, which opposes the spin and is usually as large or larger. The real moments on protactinium, and their order, may be quite different, and in many such metals they vanish.", "The magnetic order is undecided, since the lowest states are too close to rank with confidence. One of them has opposed spins and no net moment, and the values are for another. Spins are opposed in all of the Fe–Pa pairs at 3.25 Å and in none of the Fe–Fe pairs at 4.15 Å.", "This is the lowest state found from 15 collinear starts. The list's distances and energies, per Pa or Fe atom, are from rougher runs with fewer k-points, on the structure relaxed from parallel spins. With the two compared states relaxed and with the full k-points, the best other state whose large spins aren't parallel lies 3.4 meV per Pa or Fe atom higher. The list leaves out further states, from +28 up."]}}